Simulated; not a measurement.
{"material": "amorphous Sc₀.₅Si₀.₅O₁.₂₇N₀.₃₂ on GaN", "family": "amorphous insulators on GaN and silicon carbide", "design": {"channel": "GaN", "host": "Sc", "guest": "Si", "share": 0.5, "nitrogen": 0.2}, "what": "one cell of amorphous Sc₀.₅Si₀.₅O₁.₂₇N₀.₃₂", "formula": "Sc22N14O56Si22", "method": "Quenched from the melt with the learned potential PET-MAD, which also gave the vibrations, and relaxed with its cell in r²SCAN (our DFT code). The gap with vibrations is from one snapshot, so its difference from the gap at rest is noisy. A gap is at Γ. It passes over one filled level for every 20 anions, and up to as many empty ones that are spread over fewer than ten atoms. The optical permittivity is from r²SCAN in VASP.", "check_against_measurements": {"summary": "Barriers for holes were compared with 18 photoemission values from three groups, mostly of simple oxides on GaN. A change of insulator within one group's values was 0.63 eV off, against 1.03 eV for predicting no change, but among the metal oxides alone it was hardly better than predicting no change. Barriers for electrons failed the same check (1.6 eV off, no better than no change), and oxynitrides, the interface's own dipole and the other properties are unchecked.", "properties": {"barrier for holes": {"bar": "missed, with an error in a change of 0.63 eV, where 0.5 was allowed and predicting no change gives 1.03", "least_change_taken_as_resolved": "0.65 eV"}}, "failed": {"barrier for electrons": "an error in a change of 1.63 eV, against a bar of 0.50 and 1.60 for predicting no change"}}, "known_limit": "Against 12 measured cases on GaN and SiC, ten of this method's conduction edges were within about 0.8 eV, as often high as low. MgO's was about 3 eV too low, and that of an oxide of Al and Ti 1.5 eV too high. So a change in the barrier for electrons between insulators was no better than predicting none.", "caveats": ["By our own rule, a cell is partly crystallised if its cations' strongest Bragg peak is over half a perfect crystal's. Glassy ones have 0.15 to 0.4 of it, and some lie between.", "The hybrid's gaps of these glasses can miss those of real films by about 2 eV either way. Silica's is 9.9 eV against a measured 8.9 (Afanas'ev and Stesmans, 2000), and MgO's barriers on GaN are 2.3 eV for holes and 0.1 for electrons, against a measured 1.2 and 2.8 (Supardan and colleagues, 2019)."], "quench_ps": 14.4, "partly_crystallised": false, "density_g_cm3": 3.112, "optical_permittivity_zz": 3.549, "gap_ev": {"r2scan": 4.07, "hse06": 4.799, "dielectric_dependent_pbe0": 5.857, "dielectric_dependent_pbe0_with_vibrations": 5.365}, "cations": {"Sc": {"anions_around": 6.0, "median_bond_angstrom": 2.153}, "Si": {"anions_around": 3.955, "median_bond_angstrom": 1.651}}, "largest_force_left_ev_angstrom": 0.07, "structure_from_learned_potential": {"lattice_angstrom": [[11.322, 0.0, 0.0], [0.0, 11.322, 0.0], [0.0, 0.0, 11.322]], "sites_fractional": [["O", 0.9798, 0.3139, 0.2719], ["O", 0.4024, 0.6095, 0.1862], ["O", 0.2171, 0.106, 0.6131], ["Sc", 0.402, 0.0152, 0.6609], ["O", 0.5314, 0.1682, 0.3675], ["Si", 0.2805, 0.2573, 0.9703], ["Sc", 0.7505, 0.4115, 0.5958], ["O", 0.9868, 0.5645, 0.3536], ["Si", 0.9921, 0.9537, 0.2059], ["Si", 0.4136, 0.1593, 0.2765], ["O", 0.3493, 0.3282, 0.5134], ["O", 0.0529, 0.9991, 0.7656], ["N", 0.9654, 0.7726, 0.8638], ["N", 0.0887, 0.3702, 0.6396], ["O", 0.5486, 0.4292, 0.6273], ["Si", 0.497, 0.5128, 0.2197], ["Sc", 0.6179, 0.1408, 0.7552], ["Si", 0.3152, 0.7074, 0.1365], ["O", 0.0753, 0.9664, 0.5137], ["Si", 0.6567, 0.849, 0.0291], ["O", 0.5064, 0.4415, 0.0952], ["Sc", 0.2013, 0.0721, 0.418], ["Sc", 0.3047, 0.7425, 0.5902], ["Sc", 0.3937, 0.4863, 0.9494], ["O", 0.6312, 0.9838, 0.0817], ["N", 0.2967, 0.2579, 0.2924], ["O", 0.2191, 0.216, 0.8477], ["O", 0.6709, 0.3976, 0.4311], ["Sc", 0.5441, 0.5535, 0.4769], ["O", 0.4711, 0.1637, 0.1464], ["N", 0.0438, 0.5017, 0.134], ["O", 0.1055, 0.2268, 0.4364], ["Sc", 0.1252, 0.2244, 0.2133], ["O", 0.0246, 0.2776, 0.0545], ["N", 0.216, 0.49, 0.3889], ["O", 0.5069, 0.5499, 0.8348], ["Si", 0.2333, 0.6379, 0.3721], ["O", 0.051, 0.4468, 0.8844], ["Sc", 0.811, 0.1397, 0.5669], ["N", 0.8555, 0.3934, 0.756], ["O", 0.4106, 0.5937, 0.6074], ["Sc", 0.1744, 0.0409, 0.8901], ["N", 0.0103, 0.5832, 0.6866], ["O", 0.2245, 0.386, 0.0173], ["O", 0.8898, 0.3172, 0.5133], ["Si", 0.0023, 0.4469, 0.7471], ["Sc", 0.0154, 0.6786, 0.1969], ["Sc", 0.5716, 0.2717, 0.0595], ["Sc", 0.517, 0.2563, 0.5439], ["N", 0.6884, 0.8002, 0.695], ["O", 0.2942, 0.9708, 0.7942], ["O", 0.238, 0.1495, 0.0576], ["Si", 0.5666, 0.8368, 0.7758], ["O", 0.5886, 0.9263, 0.3384], ["Sc", 0.0787, 0.532, 0.5179], ["Si", 0.0756, 0.4099, 0.0201], ["O", 0.7624, 0.1639, 0.0396], ["O", 0.9882, 0.1493, 0.6152], ["O", 0.4427, 0.4406, 0.3374], ["Si", 0.9208, 0.8072, 0.9969], ["O", 0.363, 0.6943, 0.4022], ["O", 0.7799, 0.0511, 0.7165], ["O", 0.8069, 0.4006, 0.0008], ["O", 0.7122, 0.5868, 0.5711], ["Si", 0.0323, 0.7208, 0.7419], ["Sc", 0.8446, 0.8917, 0.7658], ["O", 0.364, 0.8338, 0.1807], ["O", 0.3375, 0.433, 0.7663], ["O", 0.3398, 0.9024, 0.5237], ["O", 0.6555, 0.2847, 0.8695], ["O", 0.4164, 0.2947, 0.9554], ["Si", 0.3132, 0.3785, 0.382], ["O", 0.6572, 0.7655, 0.1417], ["Sc", 0.9933, 0.8093, 0.4742], ["O", 0.9767, 0.84, 0.2951], ["Si", 0.0243, 0.274, 0.5448], ["N", 0.7989, 0.9024, 0.9773], ["O", 0.3035, 0.6703, 0.9981], ["Si", 0.4526, 0.5019, 0.711], ["O", 0.1995, 0.6868, 0.2294], ["O", 0.6733, 0.3206, 0.2065], ["O", 0.5552, 0.0438, 0.5453], ["Si", 0.6992, 0.4331, 0.2954], ["N", 0.6205, 0.564, 0.2859], ["Si", 0.6116, 0.0477, 0.4143], ["O", 0.7495, 0.0781, 0.4177], ["N", 0.4447, 0.1905, 0.6893], ["Sc", 0.6807, 0.7568, 0.313], ["O", 0.8642, 0.0211, 0.182], ["Si", 0.0874, 0.0437, 0.6361], ["O", 0.4334, 0.7908, 0.7381], ["O", 0.8294, 0.4618, 0.2418], ["O", 0.683, 0.2445, 0.6203], ["O", 0.5839, 0.7344, 0.4724], ["O", 0.9585, 0.8087, 0.6472], ["Sc", 0.2677, 0.9888, 0.1483], ["Sc", 0.8478, 0.2927, 0.1308], ["Si", 0.7034, 0.7315, 0.5633], ["Sc", 0.4182, 0.8691, 0.3653], ["O", 0.2311, 0.9089, 0.9959], ["Sc", 0.2824, 0.2789, 0.6837], ["O", 0.1802, 0.7468, 0.7393], ["N", 0.1067, 0.0422, 0.2431], ["Si", 0.9739, 0.4561, 0.2586], ["O", 0.5796, 0.8017, 0.9189], ["O", 0.8903, 0.7012, 0.0864], ["O", 0.0178, 0.8854, 0.0785], ["Si", 0.7701, 0.0258, 0.0709], ["Sc", 0.296, 0.8066, 0.8646], ["O", 0.5467, 0.9805, 0.7813], ["N", 0.1455, 0.7008, 0.4792], ["Si", 0.776, 0.3599, 0.8717], ["N", 0.3476, 0.0291, 0.3119], ["O", 0.8015, 0.7751, 0.4619]]}, "structure_after_r2scan": {"lattice_angstrom": [[11.287, 0.126, 0.21], [0.126, 11.482, -0.261], [0.21, -0.261, 11.124]], "sites_fractional": [["O", 0.9967, 0.331, 0.2765], ["O", 0.4057, 0.5999, 0.1551], ["O", 0.2104, 0.1081, 0.6133], ["Sc", 0.3959, 0.0195, 0.6558], ["O", 0.5351, 0.1583, 0.3749], ["Si", 0.288, 0.2564, 0.9692], ["Sc", 0.7467, 0.4138, 0.5971], ["O", 0.9833, 0.5793, 0.3501], ["Si", 0.0017, 0.9521, 0.2067], ["Si", 0.4209, 0.1549, 0.2804], ["O", 0.352, 0.3458, 0.5146], ["O", 0.0409, 0.0098, 0.7734], ["N", 0.9581, 0.7666, 0.8669], ["N", 0.0883, 0.3694, 0.6284], ["O", 0.5477, 0.4361, 0.6319], ["Si", 0.501, 0.5144, 0.2123], ["Sc", 0.6102, 0.14, 0.745], ["Si", 0.3144, 0.7059, 0.131], ["O", 0.0686, 0.9638, 0.5208], ["Si", 0.6493, 0.8564, 0.0405], ["O", 0.5211, 0.4331, 0.09], ["Sc", 0.2008, 0.0546, 0.4199], ["Sc", 0.3014, 0.7457, 0.5877], ["Sc", 0.3959, 0.4851, 0.9609], ["O", 0.6357, 0.9874, 0.1101], ["N", 0.3073, 0.2583, 0.2946], ["O", 0.2245, 0.2148, 0.8466], ["O", 0.6637, 0.4024, 0.4319], ["Sc", 0.5421, 0.558, 0.4794], ["O", 0.4774, 0.1568, 0.1455], ["N", 0.0392, 0.5087, 0.1252], ["O", 0.1026, 0.2103, 0.4267], ["Sc", 0.1355, 0.2239, 0.2267], ["O", 0.0319, 0.277, 0.0541], ["N", 0.2146, 0.4899, 0.3794], ["O", 0.4955, 0.5587, 0.8417], ["Si", 0.2347, 0.6352, 0.369], ["O", 0.0552, 0.4359, 0.8781], ["Sc", 0.8124, 0.1382, 0.5638], ["N", 0.8545, 0.3971, 0.7532], ["O", 0.4022, 0.5953, 0.6121], ["Sc", 0.171, 0.0474, 0.8918], ["N", 0.0099, 0.5797, 0.6873], ["O", 0.2284, 0.386, 0.0179], ["O", 0.8876, 0.3137, 0.5075], ["Si", 0.0016, 0.4461, 0.7438], ["Sc", 0.0173, 0.6852, 0.189], ["Sc", 0.5785, 0.2629, 0.0582], ["Sc", 0.5178, 0.2707, 0.5401], ["N", 0.6878, 0.8076, 0.701], ["O", 0.281, 0.9663, 0.7826], ["O", 0.2463, 0.1534, 0.0578], ["Si", 0.561, 0.8493, 0.7813], ["O", 0.5925, 0.9163, 0.3411], ["Sc", 0.0748, 0.5314, 0.5126], ["Si", 0.0784, 0.4064, 0.0162], ["O", 0.7649, 0.1581, 0.0425], ["O", 0.9852, 0.1568, 0.6189], ["O", 0.4432, 0.4478, 0.3298], ["Si", 0.9118, 0.8017, 0.0034], ["O", 0.366, 0.6887, 0.3948], ["O", 0.7771, 0.0514, 0.7122], ["O", 0.8161, 0.387, 0.0025], ["O", 0.7104, 0.5889, 0.5742], ["Si", 0.0301, 0.7167, 0.7419], ["Sc", 0.8429, 0.8954, 0.7707], ["O", 0.3643, 0.8296, 0.1759], ["O", 0.3347, 0.4337, 0.772], ["O", 0.332, 0.9026, 0.5171], ["O", 0.662, 0.279, 0.8687], ["O", 0.4244, 0.2893, 0.9539], ["Si", 0.3185, 0.3833, 0.3793], ["O", 0.6408, 0.765, 0.1429], ["Sc", 0.9906, 0.8062, 0.4756], ["O", 0.9815, 0.8469, 0.3001], ["Si", 0.0219, 0.2709, 0.5377], ["N", 0.7946, 0.901, 0.9849], ["O", 0.2885, 0.6758, 0.9922], ["Si", 0.4441, 0.5078, 0.716], ["O", 0.2022, 0.6842, 0.2297], ["O", 0.6774, 0.3165, 0.2078], ["O", 0.5624, 0.0278, 0.5543], ["Si", 0.6975, 0.4325, 0.2944], ["N", 0.6212, 0.5644, 0.2826], ["Si", 0.6151, 0.0373, 0.4195], ["O", 0.7527, 0.0685, 0.4151], ["N", 0.4389, 0.1946, 0.6776], ["Sc", 0.6863, 0.7483, 0.3105], ["O", 0.8778, 0.028, 0.1818], ["Si", 0.0804, 0.0494, 0.6419], ["O", 0.4346, 0.7962, 0.7377], ["O", 0.8304, 0.4575, 0.2453], ["O", 0.6808, 0.2461, 0.6148], ["O", 0.5841, 0.7328, 0.476], ["O", 0.9572, 0.8046, 0.6511], ["Sc", 0.2845, 0.9941, 0.1413], ["Sc", 0.8566, 0.2858, 0.1327], ["Si", 0.702, 0.7317, 0.5668], ["Sc", 0.4213, 0.8651, 0.3585], ["O", 0.2287, 0.9181, 0.9935], ["Sc", 0.2767, 0.2851, 0.6811], ["O", 0.1766, 0.7442, 0.7379], ["N", 0.1183, 0.0361, 0.2381], ["Si", 0.9748, 0.4673, 0.2545], ["O", 0.5682, 0.8236, 0.9278], ["O", 0.8749, 0.7064, 0.1003], ["O", 0.0187, 0.8677, 0.0813], ["Si", 0.7728, 0.0258, 0.0824], ["Sc", 0.2909, 0.8076, 0.8621], ["O", 0.5337, 0.9909, 0.788], ["N", 0.1459, 0.6987, 0.4827], ["Si", 0.7803, 0.3535, 0.8709], ["N", 0.355, 0.0274, 0.3131], ["O", 0.8023, 0.7698, 0.4625]]}, "run_times": ["r²SCAN and HSE06 on the channel's crystal in our DFT code (4 atoms): 11 s on 16 vCPUs (Intel Xeon).", "melt, quench and vibrations of the glass with PET-MAD, 6 runs (114 atoms): 1,713 to 3,330 s each on 4 vCPUs (AMD EPYC, Intel Xeon).", "r²SCAN relaxation of the glass in our DFT code, 6 runs (114 atoms): 130 to 407 s each on 16 vCPUs (AMD EPYC).", "levels of the glass in our DFT code, once with HSE06 and twice with dielectric-dependent PBE0, 6 runs (114 atoms): 219 to 658 s each on 16 vCPUs (AMD EPYC, Intel Xeon).", "melt and quench of the insulator on the channel with PET-MAD, 10 runs (295 atoms): 896 to 2,031 s each on 16 vCPUs (AMD EPYC, Intel Xeon).", "r²SCAN relaxation of the stack in our DFT code, 10 runs (385 atoms): 502 to 906 s each on 16 vCPUs (Intel Xeon)."]}